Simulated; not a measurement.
{"material": "Si/Ge₀.₈₇₅Sn₀.₁₂₅ on Ge(110)", "family": "junctions of silicon, germanium and tin", "design": {"substrate": "Ge", "face": "110", "first": "Si", "second": "Ge0.875Sn0.125"}, "junction": "Si/Ge₀.₈₇₅Sn₀.₁₂₅ on Ge(110)", "substrate": "Ge", "face": "110", "method": "VASP. Each layer is strained to the substrate's lattice and relaxed in r²SCAN+rVV10. Its band edges are HSE06's, plus the shift that spin–orbit coupling gives the valence edge in r²SCAN. A superlattice of the two, relaxed in r²SCAN, lines them up. An alloy's conduction edge is the centre of its lowest unfolded valley. Its valence edge comes from the centre of its cell's three top levels, split again by the standard three-band formula, with its parents' calculated splitting under this strain and the cell's own strength of spin–orbit coupling.", "check_against_measurements": {"summary": "Against 19 measured junctions on (001), the barrier for holes missed by 0.10 eV on average, which passed narrowly. Most were measured by only one laboratory each, 17 have pure silicon as one side, and only three differ in tin, by up to 10%. The four barriers for electrons all join silicon to alloys with at most 35% germanium, so those in germanium-rich or tin alloys are unchecked, as are junctions of germanium with its tin alloys, the (110) face and the gaps.", "properties": {"barrier for holes": {"bar": "met", "least_change_taken_as_resolved": "0.2 eV"}, "barrier for electrons": {"bar": "missed, with only four measured junctions against the six needed, though those were 0.05 eV off on average", "least_change_taken_as_resolved": "0.2 eV"}}}, "limits": "The atoms are at rest and the interfaces abrupt. Each layer is taken as coherent and uniform, whether or not it could be grown so. This method's gaps are mostly too small, by up to about 0.3 eV in cubic III–V compounds, 0.5 in cubic II–VI ones and 0.9 in ZnO, so it can close a narrow gap that is really open. Against the centre of the top levels in cells of 256 atoms, in r²SCAN without spin–orbit coupling, an alloy's valence edge was mostly within 0.04 eV, but up to 0.12 too low in alloys of very unlike anions, whose highest, partly localised level lay up to 0.18 above it. The small cell also mixes the valleys, so the conduction edge can lie 0.3 eV above the cell's lowest level, and is then uncertain by about 0.1.", "definition": "A barrier is the step in energy that a carrier meets in passing from the first layer into the second, as the mean of the superlattice's two interfaces. For electrons it is the second layer's conduction edge less the first's, and for holes the first layer's valence edge less the second's.", "barriers_eV": {"HSE06": {"electrons": 0.255, "holes": -0.732}, "HSE06 with spin–orbit coupling": {"electrons": 0.255, "holes": -0.835}}, "alignment_as_calculated": "of type II, with electrons in the first layer and holes in the second, whose edges lie 0.01 eV apart (within the method's error of touching)", "first_layer": {"material": "Si", "cell": "four atoms", "unstrained_a_by_Vegards_law_A": 5.432, "mean_strain_in_plane_percent": 4.01, "strain_along_growth_axis_percent": -1.6, "mean_tensile_stress_in_plane_GPa": 8.1, "mean_bond_lengths_A": {"Si–Si": 2.403}, "band_gap_eV": {"HSE06": 0.846, "HSE06 with spin–orbit coupling": 0.845}, "HSE06_valleys_above_conduction_edge_eV": {"X": [0.17, 0.17, 0.0], "Δ": [0.0, 0.0, 0.06], "L": [0.55, 0.55, 1.02, 1.02], "Γ": [1.68]}, "r2SCAN_splitting_of_top_two_valence_bands_eV": 0.452, "structure_before_relaxing": {"cell_A": [[3.995, 0.0, 0.0], [0.0, 5.65, 0.0], [0.0, 0.0, 3.751]], "symbols": ["Si", "Si", "Si", "Si"], "positions_A": [[0.0, 0.0, 0.938], [0.0, 1.412, 2.814], [1.998, 2.825, 2.814], [1.998, 4.238, 0.938]]}, "structure_after_relaxing": {"cell_A": [[3.995, 0.0, 0.0], [0.0, 5.65, 0.0], [0.0, 0.0, 3.78]], "symbols": ["Si", "Si", "Si", "Si"], "positions_A": [[0.0, -0.016, 0.945], [-0.0, 1.428, 2.835], [1.998, 2.809, 2.835], [1.998, 4.253, 0.945]]}}, "second_layer": {"material": "Ge0.875Sn0.125", "cell": "one special quasirandom structure of 32 atoms", "unstrained_a_by_Vegards_law_A": 5.761, "mean_strain_in_plane_percent": -1.93, "strain_along_growth_axis_percent": 1.19, "mean_tensile_stress_in_plane_GPa": -3.3, "mean_bond_lengths_A": {"Ge–Ge": 2.443, "Ge–Sn": 2.57, "Sn–Sn": 2.685}, "band_gap_eV": {"HSE06": 0.369, "HSE06 with spin–orbit coupling": 0.266}, "HSE06_valleys_above_conduction_edge_eV": {"L": [0.38, 0.35, 0.02, 0.0], "Γ": [0.11], "Δ": [0.5, 0.49, 0.23], "X": [0.64, 0.57, 0.28]}, "splitting_of_top_two_valence_bands_from_its_parents_under_this_strain_eV": 0.128, "small_cells_own_highest_level_above_the_valence_edge_eV": 0.014, "structure_before_relaxing": {"cell_A": [[7.99, 0.0, 0.0], [0.0, 11.3, 0.0], [0.0, 0.0, 8.243]], "symbols": ["Ge", "Ge", "Ge", "Ge", "Ge", "Ge", "Ge", "Sn", "Ge", "Ge", "Ge", "Ge", "Ge", "Sn", "Ge", "Sn", "Ge", "Ge", "Ge", "Ge", "Ge", "Ge", "Ge", "Ge", "Ge", "Ge", "Ge", "Ge", "Ge", "Ge", "Sn", "Ge"], "positions_A": [[0.0, 0.0, 1.03], [0.0, 1.412, 3.091], [1.998, 2.825, 3.091], [1.998, 4.238, 1.03], [0.0, 0.0, 5.152], [0.0, 1.412, 7.213], [1.998, 2.825, 7.213], [1.998, 4.238, 5.152], [0.0, 5.65, 1.03], [0.0, 7.062, 3.091], [1.998, 8.475, 3.091], [1.998, 9.888, 1.03], [0.0, 5.65, 5.152], [0.0, 7.062, 7.213], [1.998, 8.475, 7.213], [1.998, 9.888, 5.152], [3.995, 0.0, 1.03], [3.995, 1.412, 3.091], [5.993, 2.825, 3.091], [5.993, 4.238, 1.03], [3.995, 0.0, 5.152], [3.995, 1.412, 7.213], [5.993, 2.825, 7.213], [5.993, 4.238, 5.152], [3.995, 5.65, 1.03], [3.995, 7.062, 3.091], [5.993, 8.475, 3.091], [5.993, 9.888, 1.03], [3.995, 5.65, 5.152], [3.995, 7.062, 7.213], [5.993, 8.475, 7.213], [5.993, 9.888, 5.152]]}, "structure_after_relaxing": {"cell_A": [[7.99, 0.0, 0.0], [0.0, 11.3, 0.0], [0.0, 0.0, 8.244]], "symbols": ["Ge", "Ge", "Ge", "Ge", "Ge", "Ge", "Ge", "Sn", "Ge", "Ge", "Ge", "Ge", "Ge", "Sn", "Ge", "Sn", "Ge", "Ge", "Ge", "Ge", "Ge", "Ge", "Ge", "Ge", "Ge", "Ge", "Ge", "Ge", "Ge", "Ge", "Sn", "Ge"], "positions_A": [[0.002, 0.013, 1.051], [-0.015, 1.428, 3.063], [2.012, 2.745, 3.003], [2.014, 4.179, 1.064], [-0.061, 0.112, 5.135], [-0.033, 1.401, 7.245], [1.994, 2.762, 7.307], [2.008, 4.175, 5.128], [-0.006, 5.535, 1.132], [-0.033, 7.049, 3.049], [1.997, 8.408, 3.004], [2.018, 9.892, 1.053], [-0.081, 5.642, 5.033], [0.049, 6.96, 7.238], [2.089, 8.476, 7.315], [2.011, 9.878, 5.145], [4.002, 0.032, 1.064], [4.007, 1.42, 3.063], [5.971, 2.836, 3.078], [5.975, 4.194, 1.05], [4.055, 0.133, 5.123], [4.024, 1.404, 7.245], [5.991, 2.86, 7.23], [5.967, 4.214, 5.135], [4.002, 5.615, 1.049], [4.023, 7.052, 3.063], [5.989, 8.513, 3.069], [5.985, 9.971, 1.133], [4.057, 5.72, 5.143], [3.965, 6.982, 7.25], [5.923, 8.611, 7.213], [5.98, 9.991, 5.034]]}}, "superlattice_before_relaxing": {"cell_A": [[7.99, 0.0, 0.0], [0.0, 11.3, 0.0], [0.0, 0.0, 31.606]], "symbols": ["Si", "Si", "Si", "Si", "Si", "Si", "Si", "Si", "Si", "Si", "Si", "Si", "Si", "Si", "Si", "Si", "Si", "Si", "Si", "Si", "Si", "Si", "Si", "Si", "Si", "Si", "Si", "Si", "Si", "Si", "Si", "Si", "Si", "Si", "Si", "Si", "Si", "Si", "Si", "Si", "Si", "Si", "Si", "Si", "Si", "Si", "Si", "Si", "Si", "Si", "Si", "Si", "Si", "Si", "Si", "Si", "Si", "Si", "Si", "Si", "Si", "Si", "Si", "Si", "Ge", "Ge", "Ge", "Ge", "Ge", "Ge", "Ge", "Sn", "Ge", "Ge", "Ge", "Ge", "Ge", "Sn", "Ge", "Sn", "Ge", "Ge", "Ge", "Ge", "Ge", "Ge", "Ge", "Ge", "Ge", "Ge", "Ge", "Ge", "Ge", "Ge", "Sn", "Ge", "Ge", "Ge", "Ge", "Ge", "Ge", "Ge", "Ge", "Sn", "Ge", "Ge", "Ge", "Ge", "Ge", "Sn", "Ge", "Sn", "Ge", "Ge", "Ge", "Ge", "Ge", "Ge", "Ge", "Ge", "Ge", "Ge", "Ge", "Ge", "Ge", "Ge", "Sn", "Ge"], "positions_A": [[7.99, 11.284, 0.945], [7.99, 1.428, 2.835], [1.998, 2.809, 2.835], [1.998, 4.253, 0.945], [7.99, 11.284, 4.724], [7.99, 1.428, 6.614], [1.998, 2.809, 6.614], [1.998, 4.253, 4.724], [7.99, 11.284, 8.504], [7.99, 1.428, 10.394], [1.998, 2.809, 10.394], [1.998, 4.253, 8.504], [7.99, 11.284, 12.284], [7.99, 1.428, 14.173], [1.998, 2.809, 14.173], [1.998, 4.253, 12.284], [7.99, 5.634, 0.945], [7.99, 7.078, 2.835], [1.998, 8.459, 2.835], [1.998, 9.903, 0.945], [7.99, 5.634, 4.724], [7.99, 7.078, 6.614], [1.998, 8.459, 6.614], [1.998, 9.903, 4.724], [7.99, 5.634, 8.504], [7.99, 7.078, 10.394], [1.998, 8.459, 10.394], [1.998, 9.903, 8.504], [7.99, 5.634, 12.284], [7.99, 7.078, 14.173], [1.998, 8.459, 14.173], [1.998, 9.903, 12.284], [3.995, 11.284, 0.945], [3.995, 1.428, 2.835], [5.993, 2.809, 2.835], [5.993, 4.253, 0.945], [3.995, 11.284, 4.724], [3.995, 1.428, 6.614], [5.993, 2.809, 6.614], [5.993, 4.253, 4.724], [3.995, 11.284, 8.504], [3.995, 1.428, 10.394], [5.993, 2.809, 10.394], [5.993, 4.253, 8.504], [3.995, 11.284, 12.284], [3.995, 1.428, 14.173], [5.993, 2.809, 14.173], [5.993, 4.253, 12.284], [3.995, 5.634, 0.945], [3.995, 7.078, 2.835], [5.993, 8.459, 2.835], [5.993, 9.903, 0.945], [3.995, 5.634, 4.724], [3.995, 7.078, 6.614], [5.993, 8.459, 6.614], [5.993, 9.903, 4.724], [3.995, 5.634, 8.504], [3.995, 7.078, 10.394], [5.993, 8.459, 10.394], [5.993, 9.903, 8.504], [3.995, 5.634, 12.284], [3.995, 7.078, 14.173], [5.993, 8.459, 14.173], [5.993, 9.903, 12.284], [0.002, 0.013, 16.169], [7.975, 1.428, 18.181], [2.012, 2.745, 18.121], [2.014, 4.179, 16.182], [7.929, 0.112, 20.254], [7.957, 1.401, 22.363], [1.994, 2.762, 22.425], [2.008, 4.175, 20.246], [7.984, 5.535, 16.25], [7.958, 7.049, 18.167], [1.997, 8.408, 18.122], [2.018, 9.892, 16.171], [7.91, 5.642, 20.151], [0.049, 6.96, 22.356], [2.089, 8.476, 22.433], [2.011, 9.878, 20.263], [4.002, 0.032, 16.182], [4.007, 1.42, 18.181], [5.971, 2.836, 18.196], [5.975, 4.194, 16.168], [4.055, 0.133, 20.242], [4.024, 1.404, 22.363], [5.991, 2.86, 22.348], [5.967, 4.214, 20.253], [4.002, 5.615, 16.167], [4.023, 7.052, 18.181], [5.989, 8.513, 18.187], [5.985, 9.971, 16.251], [4.057, 5.72, 20.261], [3.965, 6.982, 22.369], [5.923, 8.611, 22.331], [5.98, 9.991, 20.152], [0.002, 0.013, 24.413], [7.975, 1.428, 26.425], [2.012, 2.745, 26.365], [2.014, 4.179, 24.426], [7.929, 0.112, 28.498], [7.957, 1.401, 30.607], [1.994, 2.762, 30.669], [2.008, 4.175, 28.49], [7.984, 5.535, 24.494], [7.958, 7.049, 26.411], [1.997, 8.408, 26.367], [2.018, 9.892, 24.415], [7.91, 5.642, 28.395], [0.049, 6.96, 30.6], [2.089, 8.476, 30.677], [2.011, 9.878, 28.507], [4.002, 0.032, 24.426], [4.007, 1.42, 26.425], [5.971, 2.836, 26.44], [5.975, 4.194, 24.412], [4.055, 0.133, 28.486], [4.024, 1.404, 30.608], [5.991, 2.86, 30.592], [5.967, 4.214, 28.497], [4.002, 5.615, 24.411], [4.023, 7.052, 26.425], [5.989, 8.513, 26.431], [5.985, 9.971, 24.495], [4.057, 5.72, 28.506], [3.965, 6.982, 30.613], [5.923, 8.611, 30.575], [5.98, 9.991, 28.396]]}, "superlattice_after_relaxing": {"cell_A": [[7.99, 0.0, 0.0], [0.0, 11.3, 0.0], [0.0, 0.0, 31.606]], "symbols": ["Si", "Si", "Si", "Si", "Si", "Si", "Si", "Si", "Si", "Si", "Si", "Si", "Si", "Si", "Si", "Si", "Si", "Si", "Si", "Si", "Si", "Si", "Si", "Si", "Si", "Si", "Si", "Si", "Si", "Si", "Si", "Si", "Si", "Si", "Si", "Si", "Si", "Si", "Si", "Si", "Si", "Si", "Si", "Si", "Si", "Si", "Si", "Si", "Si", "Si", "Si", "Si", "Si", "Si", "Si", "Si", "Si", "Si", "Si", "Si", "Si", "Si", "Si", "Si", "Ge", "Ge", "Ge", "Ge", "Ge", "Ge", "Ge", "Sn", "Ge", "Ge", "Ge", "Ge", "Ge", "Sn", "Ge", "Sn", "Ge", "Ge", "Ge", "Ge", "Ge", "Ge", "Ge", "Ge", "Ge", "Ge", "Ge", "Ge", "Ge", "Ge", "Sn", "Ge", "Ge", "Ge", "Ge", "Ge", "Ge", "Ge", "Ge", "Sn", "Ge", "Ge", "Ge", "Ge", "Ge", "Sn", "Ge", "Sn", "Ge", "Ge", "Ge", "Ge", "Ge", "Ge", "Ge", "Ge", "Ge", "Ge", "Ge", "Ge", "Ge", "Ge", "Sn", "Ge"], "positions_A": [[8.002, 11.293, 0.981], [8.007, 1.435, 2.866], [2.009, 2.795, 2.916], [2.014, 4.199, 1.03], [7.991, 11.268, 4.744], [7.992, 1.42, 6.634], [2.0, 2.804, 6.643], [1.998, 4.266, 4.77], [7.991, 11.279, 8.53], [7.99, 1.423, 10.422], [1.999, 2.8, 10.416], [1.999, 4.243, 8.532], [7.991, 11.275, 12.312], [7.993, 1.437, 14.187], [1.996, 2.797, 14.163], [1.997, 4.249, 12.294], [7.998, 5.499, 1.09], [7.997, 7.069, 2.869], [2.001, 8.454, 2.858], [2.02, 9.933, 1.0], [7.99, 5.641, 4.767], [7.99, 7.073, 6.658], [1.998, 8.449, 6.646], [1.997, 9.887, 4.755], [7.991, 5.623, 8.536], [7.989, 7.071, 10.42], [1.997, 8.451, 10.417], [1.999, 9.897, 8.53], [7.991, 5.618, 12.3], [7.991, 7.088, 14.157], [1.995, 8.442, 14.163], [1.997, 9.903, 12.299], [3.994, 11.32, 1.009], [3.985, 1.436, 2.897], [5.987, 2.779, 2.87], [5.98, 4.228, 0.999], [3.998, 11.257, 4.756], [3.997, 1.418, 6.637], [5.994, 2.803, 6.634], [5.997, 4.252, 4.743], [3.996, 11.279, 8.532], [3.995, 1.422, 10.421], [5.992, 2.801, 10.421], [5.993, 4.243, 8.529], [3.993, 11.275, 12.308], [3.988, 1.435, 14.181], [5.99, 2.779, 14.181], [5.992, 4.247, 12.312], [3.991, 5.582, 0.978], [3.993, 7.075, 2.838], [5.995, 8.443, 2.873], [5.985, 10.025, 1.112], [4.0, 5.636, 4.742], [3.999, 7.073, 6.64], [5.995, 8.451, 6.658], [5.997, 9.88, 4.766], [3.996, 5.625, 8.53], [3.996, 7.071, 10.422], [5.993, 8.454, 10.42], [5.993, 9.9, 8.536], [3.994, 5.62, 12.311], [3.991, 7.089, 14.18], [5.992, 8.427, 14.153], [5.992, 9.904, 12.302], [-0.015, -0.0, 16.135], [7.961, 1.422, 18.146], [2.002, 2.757, 18.024], [1.993, 4.241, 16.091], [7.93, 0.131, 20.231], [7.957, 1.408, 22.345], [1.992, 2.773, 22.395], [2.012, 4.154, 20.189], [7.973, 5.671, 16.101], [7.949, 7.058, 18.12], [1.995, 8.411, 18.095], [1.991, 9.857, 16.114], [7.914, 5.631, 20.095], [0.051, 6.961, 22.301], [2.089, 8.487, 22.401], [2.012, 9.893, 20.228], [4.004, -0.015, 16.115], [4.017, 1.416, 18.105], [5.978, 2.868, 18.155], [5.992, 4.224, 16.113], [4.048, 0.166, 20.199], [4.023, 1.414, 22.337], [5.992, 2.867, 22.328], [5.964, 4.212, 20.23], [4.007, 5.667, 16.136], [4.028, 7.056, 18.174], [5.986, 8.535, 18.134], [5.992, 9.855, 16.081], [4.053, 5.718, 20.242], [3.964, 6.988, 22.343], [5.924, 8.622, 22.277], [5.973, 10.019, 20.098], [-0.001, 0.019, 24.393], [7.977, 1.433, 26.406], [2.012, 2.76, 26.349], [2.012, 4.192, 24.4], [7.93, 0.12, 28.481], [7.953, 1.392, 30.601], [1.995, 2.771, 30.688], [2.008, 4.178, 28.492], [7.981, 5.552, 24.46], [7.959, 7.057, 26.387], [1.998, 8.419, 26.348], [2.015, 9.897, 24.39], [7.91, 5.658, 28.382], [0.044, 6.955, 30.609], [2.092, 8.488, 30.693], [2.011, 9.875, 28.503], [4.002, 0.036, 24.399], [4.005, 1.424, 26.404], [5.972, 2.843, 26.422], [5.975, 4.201, 24.391], [4.054, 0.141, 28.473], [4.033, 1.398, 30.608], [5.995, 2.89, 30.591], [5.968, 4.219, 28.48], [4.003, 5.626, 24.388], [4.022, 7.056, 26.404], [5.988, 8.519, 26.409], [5.985, 9.968, 24.461], [4.058, 5.733, 28.488], [3.971, 6.97, 30.611], [5.92, 8.641, 30.595], [5.978, 9.989, 28.384]]}, "run_times": ["r²SCAN+rVV10 relaxation of a strained layer in VASP, 2 runs (4 to 32 atoms): 96 to 2,469 s each on 16 vCPUs (AMD EPYC).", "r²SCAN and HSE06 levels of a strained layer in VASP, 2 runs (4 to 32 atoms): 27 to 4,764 s each on 16 vCPUs (AMD EPYC, Intel Xeon).", "r²SCAN levels of a strained layer, without and with spin–orbit coupling, in VASP, 2 runs (4 to 32 atoms): 29 to 1,335 s each on 16 vCPUs (AMD EPYC).", "r²SCAN relaxation of the superlattice in VASP (128 atoms): 3,919 s on 60 vCPUs (AMD EPYC)."]}